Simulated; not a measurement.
{"formula": "C11H8Cl2N2OS", "space_group": "P-1", "property": "electric field gradients and quadrupole couplings", "method": {"name": "r²SCAN+rVV10", "program": "dft", "known_error": "In our tests on 74 crystals, 83 quadrupole couplings of various elements lay typically 10% from the measured ones, and within 25% four times in five, though small ones can be far off."}, "notes": ["The gradients are for atoms at rest. Vzz is the tensor's principal value of largest size. A coupling is the size of eQVzz/h, for the isotope's tabulated quadrupole moment Q (Stone, IAEA, INDC(NDS)-0833, 2021). A site's number counts its element's sites in the structure's order.", "Our tests had no ²H, and no ¹⁴N in a molecule. Where water or a CH₃, NH₃ or NH₄ group turns, a measured coupling is an average, and can be far smaller.", "The remaining notes are on the crystal's structure and ground state.", "In a crystal of molecules, the gap in r²SCAN+rVV10 was typically 35 to 45% narrower than by G₀W₀ in our tests."], "caution": "Some of these results are doubtful; see the notes after them.", "structure": {"cell": {"a": 5.311, "b": 10.26, "c": 10.568, "alpha": 86.21, "beta": 85.92, "gamma": 87.33}, "sites": [["C", "2i", 0.0123, 0.1907, 0.1057], ["C", "2i", 0.0683, 0.0494, 0.761], ["C", "2i", 0.1028, 0.1808, 0.6941], ["C", "2i", 0.1201, 0.0314, 0.2689], ["C", "2i", 0.1219, 0.7243, 0.2828], ["C", "2i", 0.1668, 0.15, 0.2026], ["C", "2i", 0.1861, 0.8828, 0.9236], ["C", "2i", 0.2219, 0.0026, 0.8572], ["C", "2i", 0.2895, 0.5124, 0.3559], ["C", "2i", 0.3454, 0.6344, 0.675], ["C", "2i", 0.4885, 0.3305, 0.4236], ["H", "2i", 0.0397, 0.3991, 0.572], ["H", "2i", 0.1337, 0.1728, 0.5912], ["H", "2i", 0.1692, 0.6833, 0.7048], ["H", "2i", 0.2704, 0.2244, 0.7254], ["H", "2i", 0.3177, 0.2093, 0.2267], ["H", "2i", 0.3035, 0.8476, 0.9994], ["H", "2i", 0.3732, 0.0628, 0.88], ["H", "2i", 0.4892, 0.755, 0.512], ["O", "2i", 0.3011, 0.7449, 0.2059], ["N", "2i", 0.1057, 0.6105, 0.3568], ["N", "2i", 0.2802, 0.4128, 0.4409], ["S", "2i", 0.4493, 0.4908, 0.7518], ["Cl", "2i", 0.0694, 0.3394, 0.0232], ["Cl", "2i", 0.3026, 0.9853, 0.396]], "relaxed_in": "r²SCAN+rVV10", "starting_structure": "a measured one from the Crystallography Open Database"}, "values": {"sites": {"C1": {"Vzz_1e21_V_per_m2": -3.44, "asymmetry": 0.66}, "C2": {"Vzz_1e21_V_per_m2": 2.04, "asymmetry": 0.45}, "C3": {"Vzz_1e21_V_per_m2": 0.96, "asymmetry": 0.87}, "C4": {"Vzz_1e21_V_per_m2": -3.46, "asymmetry": 0.82}, "C5": {"Vzz_1e21_V_per_m2": 3.39, "asymmetry": 0.65}, "C6": {"Vzz_1e21_V_per_m2": 2.07, "asymmetry": 0.26}, "C7": {"Vzz_1e21_V_per_m2": 2.58, "asymmetry": 0.31}, "C8": {"Vzz_1e21_V_per_m2": 2.87, "asymmetry": 0.13}, "C9": {"Vzz_1e21_V_per_m2": -1.01, "asymmetry": 0.25}, "C10": {"Vzz_1e21_V_per_m2": -2.05, "asymmetry": 0.41}, "C11": {"Vzz_1e21_V_per_m2": -2.07, "asymmetry": 0.48}, "H1": {"Vzz_1e21_V_per_m2": 2.31, "asymmetry": 0.27, "isotope": "2H", "quadrupole_coupling_size_MHz": 0.16, "highest_NQR_line_MHz": 0.13}, "H2": {"Vzz_1e21_V_per_m2": 2.68, "asymmetry": 0.04, "isotope": "2H", "quadrupole_coupling_size_MHz": 0.185, "highest_NQR_line_MHz": 0.141}, "H3": {"Vzz_1e21_V_per_m2": 2.99, "asymmetry": 0.08, "isotope": "2H", "quadrupole_coupling_size_MHz": 0.207, "highest_NQR_line_MHz": 0.159}, "H4": {"Vzz_1e21_V_per_m2": 2.61, "asymmetry": 0.05, "isotope": "2H", "quadrupole_coupling_size_MHz": 0.18, "highest_NQR_line_MHz": 0.137}, "H5": {"Vzz_1e21_V_per_m2": 2.82, "asymmetry": 0.08, "isotope": "2H", "quadrupole_coupling_size_MHz": 0.195, "highest_NQR_line_MHz": 0.15}, "H6": {"Vzz_1e21_V_per_m2": 2.81, "asymmetry": 0.07, "isotope": "2H", "quadrupole_coupling_size_MHz": 0.194, "highest_NQR_line_MHz": 0.149}, "H7": {"Vzz_1e21_V_per_m2": 2.82, "asymmetry": 0.07, "isotope": "2H", "quadrupole_coupling_size_MHz": 0.195, "highest_NQR_line_MHz": 0.15}, "H8": {"Vzz_1e21_V_per_m2": 2.91, "asymmetry": 0.09, "isotope": "2H", "quadrupole_coupling_size_MHz": 0.201, "highest_NQR_line_MHz": 0.155}, "O": {"Vzz_1e21_V_per_m2": -14.6, "asymmetry": 0.12, "isotope": "17O", "quadrupole_coupling_size_MHz": 9.03, "highest_NQR_line_MHz": 2.7}, "N1": {"Vzz_1e21_V_per_m2": -6.34, "asymmetry": 0.63, "isotope": "14N", "quadrupole_coupling_size_MHz": 3.13, "highest_NQR_line_MHz": 2.84}, "N2": {"Vzz_1e21_V_per_m2": -6.38, "asymmetry": 0.4, "isotope": "14N", "quadrupole_coupling_size_MHz": 3.15, "highest_NQR_line_MHz": 2.68}, "S": {"Vzz_1e21_V_per_m2": 16.7, "asymmetry": 0.54, "isotope": "33S", "quadrupole_coupling_size_MHz": 28.1, "highest_NQR_line_MHz": 14.7}, "Cl1": {"Vzz_1e21_V_per_m2": 35.3, "asymmetry": 0.17, "Vzz_axis": "towards a neighbouring C", "isotope": "35Cl", "quadrupole_coupling_size_MHz": 69.7, "highest_NQR_line_MHz": 35.0}, "Cl2": {"Vzz_1e21_V_per_m2": 34.5, "asymmetry": 0.11, "Vzz_axis": "towards a neighbouring C", "isotope": "35Cl", "quadrupole_coupling_size_MHz": 68.1, "highest_NQR_line_MHz": 34.1}}}, "ground_state": {"method": "r²SCAN+rVV10", "program": "dft", "energy_above_hull_meV_per_atom": 299, "magnetic_order": "none"}, "notes_on_the_results": {"notes": ["By Löwdin's projections, Cl1's p orbital along the axis of Vzz holds 1.27 electrons, and the two across it 1.94 each on average; Cl2's p orbital along the axis of Vzz holds 1.28 electrons, and the two across it 1.93 each on average. These counts move charge from anions to cations, so they compare only between sites with like neighbours, and to about 0.03 electron. In our tests such counts followed large changes of a gradient, but not always those of about 10%.", "Where the asymmetry is near 1, Vzz's sign and axis say little."]}, "run_times": {"this_property": ["r²SCAN+rVV10 single point with electric field gradients (50 atoms, 72 k-points): 24 s on 16 vCPUs (AMD EPYC).", "r²SCAN+rVV10 single point (50 atoms, 72 k-points): 30 s on 16 vCPUs (AMD EPYC).", "Together these used 14 vCPU-minutes."]}}